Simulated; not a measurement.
{"formula": "YAg2GaS4", "space_group": "P1", "property": "point defect", "of": {"defect": "Sr on Ag's site", "site": ["Ag", "1a", 0.4782, 0.1818, 0.1636]}, "method": {"name": "r²SCAN supercell at one k-point, searched from several starting structures in PBEsol, corrected for its size, and set against HSE06's band edges", "program": "VASP 6.6.1, with our DFT code for the band edges and the permittivity, and pydefect 0.10.1 for the correction"}, "notes": ["Only the nearest neighbours are listed, so longer bonds may be left out.", "The remaining notes are on the crystal's structure and ground state.", "r²SCAN puts Cu's and Ag's filled d levels too high, so such a compound's gap is typically 0.6 to 1.1 eV too narrow, and can close."], "caution": "Some of these results are doubtful; see the notes after them.", "values": {"stable_charges": null, "transition_levels": null, "formation_energy_with_fermi_level_at_valence_band_top_eV": null, "formation_energy_with_fermi_level_in_mid_gap_eV": null}, "structure": {"cell": {"a": 7.535, "b": 7.786, "c": 7.801, "alpha": 103.25, "beta": 109.99, "gamma": 112.96}, "sites": [["Ag", "1a", 0, 0, 0], ["Ag", "1a", 0.2212, 0.9388, 0.4368], ["Ag", "1a", 0.4782, 0.1818, 0.1636], ["Ag", "1a", 0.7244, 0.4127, 0.9578], ["Y", "1a", 0.3793, 0.5927, 0.9736], ["Y", "1a", 0.8565, 0.0787, 0.4417], ["Ga", "1a", 0.4332, 0.5495, 0.5205], ["Ga", "1a", 0.9695, 0.5799, 0.5732], ["S", "1a", 0.2873, 0.372, 0.1832], ["S", "1a", 0.3479, 0.3088, 0.6533], ["S", "1a", 0.3521, 0.7784, 0.6914], ["S", "1a", 0.4241, 0.8868, 0.2559], ["S", "1a", 0.812, 0.7776, 0.6268], ["S", "1a", 0.8255, 0.7899, 0.1558], ["S", "1a", 0.8793, 0.3556, 0.2738], ["S", "1a", 0.929, 0.3911, 0.7578]], "relaxed_in": "r²SCAN", "starting_structure": "a calculated one from the Alexandria database"}, "ground_state": {"method": "r²SCAN", "program": "our DFT code", "energy_above_hull_meV_per_atom": 92, "magnetic_order": "none"}, "notes_on_the_results": {"notes": ["Charges from +1 to −1 were calculated, in a supercell of 64 atoms whose images lie 12.2 Å apart. There, at one mean-value k-point, away from Γ, VASP relaxed twelve defect structures with PBEsol, and then, with r²SCAN, the best at each charge that the defect held. A relaxation stops, often at its first step in the second functional, once it is predicted to gain under 4 meV more in the first or 8 meV in the second, and that gain is counted. One that runs out of steps may have up to 50 meV left. The size correction (after Kumagai and Oba) uses a static permittivity of 10.6 to 13.5 by axis. Of three sites it is on the one that is lowest at a charge of +1, by 0.01 and 0.36 eV in PBEsol. Its other charges were started only there, and on another site its levels may differ. Of the four sites that Ag has, only three were calculated.", "The band edges are HSE06's, by our DFT code, 1.8 eV apart. Aligned by the mean electrostatic potential, HSE06's valence-band top lies 0.44 eV below r²SCAN's, and its conduction-band bottom 0.18 eV above r²SCAN's, whose gap is 1.14 eV with the supercell's settings. Unless it is said below, a deep level stays put while those edges move, so its depth changes by that edge's shift.", "The defect's levels aren't settled, since at a charge of −1 the whole cell rearranged. Started from the same rearrangement, the perfect supercell gains nothing that matters in PBEsol, so the rearrangement is the defect's own, and reaches too far for this cell.", "The study goes on without counting those runs of the defect, so none of the numbers below is settled. That leaves no calculated state at a charge of −1, though one there may be stable. It may lie far lower, so any formation energy below may be far too high, and any charge beyond those that were calculated is a guess. As the Fermi level rises through the gap, the defect's charge goes from +1 to 0. (+1/0) lies 1.50 eV above the valence-band top and 0.26 eV below the conduction-band bottom: its electron traps itself on a single Ga (one with 4 S neighbours), though it is at the point of spreading. That comes from the closed shell's own orbital, counted from the band edge, which avoids the self-interaction that spreads such a carrier. This level moves with that edge, so HSE06's shift is no part of its depth. In our tests an electron that spreads this far over its neighbours came out up to 1 eV deeper than in HSE06, where that charge often wasn't stable.", "At a charge of +1, it has 5 S at 2.79 to 3.05 Å, where Ag had 3 S at 2.45 to 2.49 Å and 1 Ag at 2.94 Å (of which 1 Ag is now 3.47 Å away), and lies 1.4 Å off the site, and one Ag atom has moved 1.6 Å off its site. At a charge of 0 the defect has the trapped electron. 36% of its orbital is on one Ga, with 24% in all on three S nearby. The Ga's 4 bonds to S, of 2.28 to 2.40 Å, lengthen by between 0.07 and 0.89 Å. The Ga moves 0.31 Å relative to those neighbours.", "Formation energy, not settled: 0.73 eV with the Fermi level in mid-gap (−0.15 eV at the valence-band top and 1.35 eV at the conduction-band bottom), under the conditions of growth that favour the defect most, with chemical potentials, counted from the elements at 0 K, of −4.70 eV for Sr and 0.00 eV for Ag, in equilibrium with elemental Ag, solid YAgS₂ (structure by analogy) and solid SrY₂S₄ from the Materials Project. Where the energy is below zero, the defect would form until it had moved the Fermi level. These energies put the crystal 92 meV per atom above its competing phases of other formulas, so it is taken as level with them, which narrows the chemical potentials' range or fixes them.", "At a charge of 0 the defect can capture a hole from the valence-band top, which frees 1.50 eV. Its luminescence isn't settled, since its levels aren't, so these numbers are only for information. The atoms then move, by 13.0 amu^½ Å in mass-weighted distance, and give 0.75 eV to phonons, so the emission peaks at 0.75 eV. Of that relaxation, 0.11 eV is the correction for the cell's size, mostly for the ions' polarisation beyond it. The motion and its forces are only those within the cell. By the forces that set off that motion, the phonons' mean energy is 18 meV, and so the Huang–Rhys factor is 41. That makes the band 0.28 eV wide at half its height in the cold, and 0.47 eV at 300 K. The two states' parabolas cross 0.19 eV up, which is the classical barrier to capture without light. Any error in HSE06's gap passes into these energies.", "At a charge of +1 and −1 at least one starting structure didn't settle, or rearranged the whole cell, and is left out.", "These further numbers aren't settled. A state at a charge of −1 isn't counted, since the whole cell rearranged. If it is counted, then by r²SCAN's own states, at +1 and −1, without the trapped one, (+1/−1) lies 0.27 eV below the conduction-band bottom."], "on_the_method": {"known_error": "Twenty donors' levels were 0.15 eV from measured ones on average, but the seven deeper than 0.1 eV were 0.4 off and the worst 1.4; formation energies were 0.5 eV off for Schottky and Frenkel pairs, nearly all in halides, and a like calculation of neutral oxygen vacancies was 0.8 eV off."}}, "run_times": {"this_property": ["Our DFT code, r²SCAN single point (16 atoms, 3×3×3 k-mesh): 25 s on 4 vCPUs (Intel Xeon).", "Our DFT code, HSE06 single point (16 atoms, 48 k-points): 3.5 min on 32 vCPUs (Intel Xeon).", "Our DFT code, r²SCAN single point with band energies (16 atoms, 4×4×4 k-mesh, bands at 4 k-points): 21 s on 16 vCPUs (Intel Xeon).", "Our DFT code, r²SCAN DFPT Γ-point phonons, permittivity and Born charges with their ground state (16 atoms, 4×4×4 k-mesh, further k-points of its own for the field's response): 5.7 min on 16 vCPUs (Intel Xeon).", "pydefect, finite-size charge corrections, 15 runs: 2 to 4 s each on 4 vCPUs (AMD EPYC), summing to 40 s.", "Its runs, timed or not, include those on the perfect crystal, and any on an element, but not those behind its hull of competing phases."]}}